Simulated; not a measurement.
{"property": "capture of carriers at a defect's level", "host": "diamond", "formula": "C", "space_group": "Fd-3m", "defect": "Mg on a site of C", "symbol": "Mg_C", "level": "(0/-1)", "series": ["Capture at the levels of Mg_C in diamond", "Capture at the (0/-1) level of Mg_C in diamond, alone and with a neighbouring defect", "Capture at the (0/-1) level of defects on a site of C in diamond", "Capture at the (0/-1) level of Mg on a group-IV site, in several hosts"], "method": "Every value is calculated by DFT, and not measured, in our plane-wave PAW DFT code. Each is under its method's name: the screened hybrid HSE06; DD-r²SCAN, which is r²SCAN with a share of 1/ε∞ = 0.173 of unscreened exact exchange; the middle-range hybrid HISS; or plain r²SCAN, whose gap is too narrow. The cell has 216 sites, on r²SCAN's lattice, with a shifted 2×2×2 k-mesh and smooth cutoffs centred on 390 eV (HSE06, DD-r²SCAN, HISS and r²SCAN). Each charge's start came from a search of many sites, shapes and spins in r²SCAN and HSE06, on an earlier build. HSE06 relaxed those starts. To find two states that a downhill path joins, one charge's structure is then given the other charge and relaxed. Each method relaxed both states at those spins, and followed each along the line through the minima, with closed shells kept unpolarised. Lower electronic states were searched for at both minima's structures, and not at the other points. The points take a looser SCF tolerance than the default, which moved a test's energy by under 0.2 meV. Where the carrier leaves its orbital on the defect, the difference of the two curves is extended as a straight line. Levels have Kumagai and Oba's correction (Phys. Rev. B 89, 195205), and count from that method's own band edges. Cross-sections follow Alkauskas, Yan and Van de Walle (Phys. Rev. B 90, 075202), on each method's anharmonic curves. All take HSE06's electron–phonon coupling with the bands within 26 meV of the edge, uncorrected for the cell's charge, and a point charge's Sommerfeld factor at HSE06's harmonic mean mass. That analysis is by our own code. There is no spin–orbit coupling, dispersion term, vibrational entropy or narrowing of the gap by vibrations.", "lab_check": {"result": "This kind missed most of the marks that were set before it was compared with measurements. Only its levels passed. The figures are HSE06's, mostly for Si, Ge and GaN, and no gate oxide or silicon nitride was checked.", "levels": "Passed in HSE06 and DD-r²SCAN, and missed in the other two. 55 of 57 were found, and missed by 0.13 eV on average (10% of the gap), and by up to 0.67. DD-r²SCAN's missed by 0.13, HISS's by 0.18 and r²SCAN's by 0.28. Differences within a host missed by 0.14 eV, which is 90% of their mean size, though those over 0.2 eV had the right sign in 93% of pairs. The only three in oxides (Ga₂O₃ and ZnO) were all about 0.4 eV too shallow (34 to 71% of their depth). HSE06's gaps of GaN and AlN are 8% too narrow, and the other hybrids' 5 to 16% too wide. Oxides' gaps may be further off.", "relaxation_energies": "Missed. 20 were too large by 0.17 eV on average (53% of the measured mean), as an offset and not a factor, and the other hybrids' were larger still. In GaN about 0.07 eV of that comes from how the measured ones are defined. Changes within a host were good to 28%, and those over 0.1 eV had the right sign in 96% of pairs. Ten phonon energies were 37% too low, largely as they leave out the ions beyond the cell.", "light": "Missed. All 16 energies were too low, by 0.45 eV on average (17%; DD-r²SCAN's missed by 12% and HISS's by 11%) and by up to 1.3 in ZnO, though changes over 0.2 eV within a host all had the right sign. Ten widths in GaN were within 11% on average, but their order was unreliable.", "cross_sections": "Missed badly. 30 of 44 got a value. The 16 that release under three times their relaxation energy were off by a median factor of 10, and by up to 10⁵. The other 14 were off by a median factor of about 6,000, and by up to 10¹⁰ or more, nearly all too low, as were all 7 at attractive centres.", "barriers": "Missed. The cross-sections' own had a value for only 11, which missed by 0.02 eV on average, or as much as their size. Of the 16 classical barriers on the curves, 8 were under 0.1 eV, and the rest were 0.12 to 2.3 eV. So a high barrier or a small cross-section here doesn't show that the real capture is slow."}, "known_error": "A random sample, of 69 levels of 25 defects, was repeated in HSE06 in a cell about twice as large, at one k-point. In gaps over 2 eV the levels moved by 0.3% of the gap on average, the relaxation energies by 1.5% of their mean and the barriers by 5% of theirs. In narrower gaps those were 1.3%, 7% and 27%, the last mostly in a few cases. Cross-sections typically moved under twofold, but at worst by over 10⁵ (in Ge). By the later, fuller set of those repeats, about one in nine distances between the minima, and one in seven Huang–Rhys factors, moved by 10% or more. Searching 26 crossings in all coordinates changed their barriers by about 20% of their mean, and lowered 5 by over 0.1 eV. In a small cell, VASP's HSE06 repeated 172 sums of the two relaxation energies to 0.3% of their mean in the wider gaps, and to 0.5% in the narrower. In one more it ended in another electronic state, and was 55% higher. A barrier that rests on an extended curve is rough. Searching 61 defects again, with three times the random moves, found a lower state at 7 of their 183 stable charges (4%).", "definitions": "Q is the mass-weighted distance along the straight line from the higher charge's minimum (x = 0) to the lower's (x = 1). A charge's relaxation energy is its energy at the other's structure above its own minimum. Its phonon energy is from the cell's curvature along Q about that minimum, and its Huang–Rhys factor counts the phonons in its relaxation. A barrier on the curves is the least classical energy at which the two states meet, with the carrier at its band's edge. Tunnelling or a crossing off the line can make a real activation energy far lower, and a repulsive centre's field adds to it. Marcus's is (released − λ)²/4λ, for the mean relaxation energy λ, where the two are within twofold. A capture is inverted if it releases more than the final charge's relaxation energy. Light's energies are vertical ones, between the level and that band's edge. They're given where they lie in the gap and both charges keep the carrier on the defect, and don't show that it glows. A width is at half height, for a Gaussian. It takes one vibration along the line for all those in the cell, and so is narrower than they would give wherever soft and stiff ones both take part. A cross-section is for direct capture by many phonons alone, into one final structure, and is the coefficient over √(3kT/m), with the density-of-states mass. It leaves out capture through excited or hydrogen-like states, other vibrations, Auger capture and light, so a real one can be far larger. The carrier is taken to be in its band, though many oxides trap holes by themselves. A host's atom between the sites, with an empty site beside it, has sometimes just swung aside by about 1 Å, with its bonds whole. A small v is a vacancy.", "notes_with_values_in_HSE06_unless_they_name_another_method": ["Some of these results are doubtful; see the notes after them."], "band_gap_eV": {"HSE06": 5.29, "DD-r²SCAN": 5.59, "HISS": 6.02, "r²SCAN": 4.36}, "level_above_valence_band_eV": {"HSE06": 2.1, "DD-r²SCAN": 2.24, "HISS": 2.38, "r²SCAN": 1.67}, "distance_between_the_minima_u½Å": {"HSE06": 0.37, "DD-r²SCAN": 0.43, "HISS": 0.48, "r²SCAN": 0.32}, "longest_move_of_an_atom_Å": {"HSE06": 0.06, "DD-r²SCAN": 0.07, "HISS": 0.08, "r²SCAN": 0.04}, "states": [{"charge": 0, "net_spin_μB": 2, "structure_in_HSE06": "One Mg lies on a 4-fold site of C, with 12 C at 1.84 to 2.58 Å. Only an atom's twelve nearest neighbours are counted, and others may be as near as the last.", "relaxation_energy_eV": {"HSE06": 0.13, "DD-r²SCAN": 0.15, "HISS": 0.18, "r²SCAN": 0.04}, "phonon_energy_meV": {"HSE06": 88, "DD-r²SCAN": 81, "HISS": 80, "r²SCAN": 77}, "Huang_Rhys_factor": {"HSE06": 1.5, "DD-r²SCAN": 1.9, "HISS": 2.3, "r²SCAN": 0.48}}, {"charge": -1, "net_spin_μB": 1, "structure_in_HSE06": "One Mg lies on a 4-fold site of C, with 12 C at 1.83 to 2.57 Å. Only an atom's twelve nearest neighbours are counted, and others may be as near as the last.", "relaxation_energy_eV": {"HSE06": 0.12, "DD-r²SCAN": 0.16, "HISS": 0.2, "r²SCAN": 0.07}, "phonon_energy_meV": {"HSE06": 92, "DD-r²SCAN": 87, "HISS": 86, "r²SCAN": 82}, "Huang_Rhys_factor": {"HSE06": 1.3, "DD-r²SCAN": 1.8, "HISS": 2.3, "r²SCAN": 0.86}}], "electron_capture": {"reaction": "Mg_C(0) + e⁻ → Mg_C(-1)", "centre": "neutral", "energy_released_eV": {"HSE06": 3.19, "DD-r²SCAN": 3.35, "HISS": 3.64, "r²SCAN": 2.68}, "barrier_rests_on_an_extended_curve_in": "HSE06, DD-r²SCAN, HISS and r²SCAN", "barrier_on_the_curves_eV": {"HSE06": "over 2.5", "DD-r²SCAN": "over 2.5", "HISS": "over 2.5", "r²SCAN": "over 2.5"}, "Marcus's_barrier_eV": {"HSE06": "over 2.5", "DD-r²SCAN": "over 2.5", "HISS": "over 2.5", "r²SCAN": "over 2.5"}, "emitted_light_eV": {"HSE06": 3.08, "DD-r²SCAN": 3.19, "HISS": 3.44, "r²SCAN": 2.61}, "its_width_at_0_K_eV": {"DD-r²SCAN": 0.26, "HISS": 0.3}, "absorbed_light_that_frees_the_carrier_eV": {"HSE06": 3.33, "DD-r²SCAN": 3.5, "HISS": 3.82, "r²SCAN": 2.72}, "doubts_on_the_cross_section": "In HSE06 the capture releases over three times its relaxation energy, where one vibration gives far too little, and other routes usually take over. The coupling is that of one of several orbitals of nearly the same energy, so the carrier's own may differ.", "direct_multiphonon_cross_section_at_300_K_cm²": {"HSE06": "under 1e-24", "DD-r²SCAN": "under 1e-24", "HISS": "under 1e-24", "r²SCAN": "under 1e-24"}, "in_HSE06": {"coupling_eV_per_u½Å": 0.057, "coupling_taken_at": "Mg_C(-1)", "Sommerfeld_factor_at_300_K": 1.0}}, "hole_capture": {"reaction": "Mg_C(-1) + h⁺ → Mg_C(0)", "centre": "attractive", "energy_released_eV": {"HSE06": 2.1, "DD-r²SCAN": 2.24, "HISS": 2.38, "r²SCAN": 1.67}, "barrier_rests_on_an_extended_curve_in": "HSE06, DD-r²SCAN, HISS and r²SCAN", "barrier_on_the_curves_eV": {"HSE06": "over 2.5", "DD-r²SCAN": "over 2.5", "HISS": "over 2.5", "r²SCAN": "over 2.5"}, "Marcus's_barrier_eV": {"HSE06": "over 2.5", "DD-r²SCAN": "over 2.5", "HISS": "over 2.5", "r²SCAN": "over 2.5"}, "emitted_light_eV": {"HSE06": 1.97, "DD-r²SCAN": 2.09, "HISS": 2.2, "r²SCAN": 1.64}, "its_width_at_0_K_eV": {"HSE06": 0.25, "DD-r²SCAN": 0.25, "HISS": 0.28, "r²SCAN": 0.1}, "absorbed_light_that_frees_the_carrier_eV": {"HSE06": 2.22, "DD-r²SCAN": 2.4, "HISS": 2.58, "r²SCAN": 1.74}, "doubts_on_the_cross_section": "In HSE06 the capture releases over three times its relaxation energy, where one vibration gives far too little, and other routes usually take over. An attractive centre often captures much faster through its hydrogen-like states.", "direct_multiphonon_cross_section_at_300_K_cm²": {"HSE06": "under 1e-24", "DD-r²SCAN": "under 1e-24", "HISS": "under 1e-24", "r²SCAN": "under 1e-24"}, "in_HSE06": {"coupling_eV_per_u½Å": 0.032, "coupling_taken_at": "Mg_C(-1)", "Sommerfeld_factor_at_300_K": 16.0}}, "agreement_between_methods": {"the_level_lies": {"in the gap's lower half": "HSE06, DD-r²SCAN, HISS and r²SCAN"}, "the_lower_barrier_on_the_curves_is": {"neither, within 0.05 eV or both too high": "HSE06, DD-r²SCAN, HISS and r²SCAN"}, "the_electron's_capture_is": {"inverted": "HSE06, DD-r²SCAN, HISS and r²SCAN"}, "the_hole's_capture_is": {"inverted": "HSE06, DD-r²SCAN, HISS and r²SCAN"}, "range_of_λ_among_the_hybrids_as_percent_of_its_mean": 41}, "atoms_in_HSE06": {"orbital_that_takes_the_carrier": "By Löwdin's projections at x = 0.5 and one k-point, which can make like atoms differ, it has 46% on C3 (mostly p), 10% on C2 (mostly p) and 10% on C1 (mostly p), and 4% on the half of the atoms that is furthest from the defect.", "bonds_and_near_distances_that_change_most_Å_from_0_to_-1": ["C3–Mg1 1.867 → 1.830", "C5–Mg1 2.535 → 2.571", "C6–Mg1 2.535 → 2.571", "C8–C5 1.543 → 1.520", "C9–C6 1.543 → 1.520", "C7–Mg1 2.581 → 2.559"], "columns": "atom | place at x = 0, in Å from the defect's middle | move to x = 1, in Å | moments at x = 0 and 1, in μB", "nearest_atoms": ["Mg1 | 0.00 0.00 0.00 | -0.01 0.03 -0.01 | 0.14 0.07", "C1 | -1.06 1.07 1.06 | -0.01 0.01 -0.01 | 0.10 0.03", "C2 | 1.06 1.07 -1.06 | -0.01 0.01 -0.01 | 0.10 0.03", "C3 | 1.09 -1.05 1.09 | -0.04 0.02 -0.04 | 0.40 0.03", "C4 | -1.09 -1.05 -1.09 | 0.00 0.00 0.00 | 0.40 0.41", "C5 | 0.01 -1.77 1.81 | 0.02 -0.01 0.01 | 0.04 0.00", "C6 | 1.81 -1.77 0.01 | 0.01 -0.01 0.02 | 0.04 0.00", "C7 | -0.03 1.84 1.81 | 0.00 0.00 -0.01 | 0.01 0.01", "C8 | 0.89 -2.67 2.70 | -0.01 -0.01 0.00 | 0.04 0.00", "C9 | 2.70 -2.67 0.89 | 0.00 -0.01 -0.01 | 0.04 0.00"]}, "curves_in_HSE06": {"columns": "x | Q in u½Å | the cell's energy in eV above its own minimum, of Mg_C(0) | of Mg_C(-1). Brackets mark a point that the curve leaves out, as one charge's electrons are changing their state there or before it, and a dash one that wasn't obtained.", "points": ["-4.71 | -1.75 | 2.585 | –", "-3.39 | -1.26 | 1.386 | –", "-2.18 | -0.81 | 0.590 | –", "-1.04 | -0.39 | 0.137 | (0.270)", "0.00 | 0.00 | 0.000 | (0.118)", "0.25 | 0.09 | 0.008 | 0.074", "0.50 | 0.19 | 0.032 | 0.034", "0.75 | 0.28 | 0.073 | 0.009", "1.00 | 0.37 | 0.131 | 0.000", "2.00 | 0.75 | (0.278) | 0.150", "2.99 | 1.11 | – | 0.611", "3.99 | 1.48 | – | 1.408", "5.02 | 1.87 | – | 2.606"]}, "host_crystal": {"primitive_cell_Å": ["0.0000 1.7799 -1.7799", "-1.7799 -1.7799 0.0000", "0.0000 1.7799 1.7799"], "supercell_matrix": [[-3, 0, 3], [-3, 0, -3], [-3, -6, -3]], "nearest_image_Å": 10.7, "means_over_directions_in_r²SCAN": {"optical_permittivity": 5.78, "static_permittivity": 5.78}, "masses_of_one_band_and_valley_in_HSE06": {"electron": {"density_of_states": 0.48, "harmonic_mean": 0.37}, "hole": {"density_of_states": 0.61, "harmonic_mean": 0.33}}}, "notes_on_the_results": {"notes_with_values_in_HSE06_unless_they_name_another_method": ["In HSE06 and r²SCAN the carrier changes its orbital on the defect between the minima. The curves keep to one orbital, so barriers beyond that change are less sure."]}, "run_times": ["HSE06 relaxation and search for lower electronic states in our DFT code, 3 runs (216 atoms): 36 to 69 s each on one H100.", "HSE06 in our DFT code: both charges' relaxations, the points of both curves, and the searches for lower electronic states (216 atoms): 236 s on one H100.", "HSE06 relaxation of the perfect supercell, and band edges in the primitive cell, in our DFT code (216 atoms): 9 s on one H200.", "HSE06 electron–phonon couplings with the band edges in our DFT code (216 atoms): 134 s on one H100.", "DD-r²SCAN in our DFT code: both charges' relaxations, the points of both curves, and the searches for lower electronic states (216 atoms): 314 s on one H100.", "DD-r²SCAN relaxation of the perfect supercell, and band edges in the primitive cell, in our DFT code (216 atoms): 15 s on one H200.", "HISS in our DFT code: both charges' relaxations, the points of both curves, and the searches for lower electronic states (216 atoms): 298 s on one H100.", "HISS relaxation of the perfect supercell, and band edges in the primitive cell, in our DFT code (216 atoms): 27 s on one H200.", "r²SCAN in our DFT code: both charges' relaxations, the points of both curves, and the searches for lower electronic states (216 atoms): 1,543 s on 32 vCPUs (AMD EPYC 9755).", "r²SCAN relaxation of the perfect supercell, and band edges in the primitive cell, in our DFT code (216 atoms): 27 s on 32 vCPUs (Intel Xeon)."]}